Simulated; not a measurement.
{"formula": "W2Fe3Pt4", "space_group": "C2/m", "property": "magnetocrystalline anisotropy and orbital moments", "method": {"name": "r²SCAN with spin–orbit coupling, in the projected form, by second variation, summed by tetrahedra, without the spins' canting", "program": "dft", "known_error": "On 20 ferromagnetic metals in our tests, given their measured structures and orders, it had the measured easy direction for 16 and the anisotropy constant within a factor of two for 10, but another order can reverse its sign. r²SCAN has no unique form for spins that can tilt. On 60 random magnets with small cells, in the DFT code but with smearing, older PAW data and coarser k-meshes, the spin–orbit part in its multicollinear form, which we trust less, differed from the projected form's by a median of 21%, and had the other sign for 6."}, "notes": ["The anisotropy field is 2K/M, the magnetic hardness is √(K/μ₀M²), and the bound on the energy product is for a coercivity as large as that field.", "With so heavy an element, second variation can be a third off a self-consistent result.", "The anisotropy is for 0 K, and includes the dipolar energy. We haven't tested the orbital moments against measurements.", "An element's sites are numbered as they come in the structure.", "The remaining notes are on the crystal's structure and ground state.", "r²SCAN puts the magnetic metals Cr, Fe and Co too low in energy beside many of their compounds, so one that has been made can seem unstable, most of all where that element is among its competing phases.", "r²SCAN can give a metal moments that are too large, or that the real one lacks, and can choose the wrong order."], "structure": {"cell": {"a": 8.717, "b": 3.874, "c": 8.08, "beta": 110.09}, "sites": [["W", "4i", 0.323, 0, 0.7643], ["Fe", "2a", 0, 0, 0], ["Fe", "4i", 0.3369, 0, 0.4466], ["Pt", "4i", 0.0093, 0, 0.3325], ["Pt", "4i", 0.3347, 0, 0.1107]], "relaxed_in": "r²SCAN", "starting_structure": "a calculated one from the Alexandria database"}, "values": {"anisotropy_constant_MJ_per_m3": 1.98, "anisotropy_energy_meV_per_magnetic_atom": 0.53, "easy_axis": "[1 0 −0.70]", "hard_axis": "b", "direction_is_clear_of_the_k_point_error": true, "anisotropy_field_T": 7.8, "magnetic_hardness_parameter": 2.49, "bound_on_the_energy_product_kJ_per_m3": 80, "spin_magnetisation_T": 0.63, "orbital_moments_μB": {"spins along [1 0 −0.70]": {"W": 0.031, "Fe1": 0.082, "Fe2": 0.075, "Pt1": 0.019, "Pt2": 0.01}, "spins along [304]": {"W": -0.006, "Fe1": 0.067, "Fe2": 0.087, "Pt1": 0.008, "Pt2": 0.008}}}, "ground_state": {"method": "r²SCAN", "program": "dft", "energy_above_hull_meV_per_atom": 93, "magnetic_order": "ferrimagnetic"}, "notes_on_the_results": {"notes": ["Spin–orbit coupling is added to the collinear state by second variation. In r²SCAN the spin moments within atomic spheres are W −0.60, Fe1 3.01, Fe2 2.80, Pt1 0.06, Pt2 0.05 μB. The magnetic atoms are taken to be those of Fe1 and Fe2.", "The easiest direction is [1 0 −0.70]. Spins along [304] cost 0.53 meV per magnetic atom more, and along b, the hardest, 1.26. The barrier between the first two is K = 1.98 MJ/m³, to within about 0.11 from the k-points and how they are summed.", "In meV per magnetic atom, the energy along [304] less that along [1 0 −0.70] is made of +0.47 from spin–orbit coupling in second variation with smearing, +0.03 from removing the smearing and +0.02 from the dipolar fields between the atoms (without a sample's shape). Half the change in each element's spin–orbit energy is W +0.79, Fe −0.09, Pt −0.29. That splits what two elements cause together equally between them, and would add up to the first part if second order were exact.", "Orbital moments are means over a site's atoms, projected on orthogonalised (Löwdin) atomic orbitals, in second variation, and positive where parallel to the atom's spin.", "The dipolar part is summed over the spin density of the run without spin–orbit coupling. It leaves out each atom's field on itself, taking an atom to be all the points that lie nearest to it. With touching spheres as the atoms, it would be +0.03 meV per magnetic atom, in place of +0.02.", "In its projected form, r²SCAN sees the spin density only along the direction that is being tested, so a tilt of the spins away from that direction has no exchange field. Symmetry lets the spins cant when they lie along some of these directions. The projected form leaves out the energy of that canting, which can exceed the whole anisotropy, and reverse its sign.", "The finest k-mesh has 8,100 points. The directions' energies are summed on it by tetrahedra, which have no smearing but converge more slowly with the k-mesh. The density, the spin and orbital moments and the elements' shares have a Gaussian smearing of 0.1 eV. The PAW data and the cutoff, of 627 eV, are the defaults of the DFT code."]}, "run_times": {"this_property": ["r²SCAN single point (9 atoms, 300 k-points, spin-polarised): 24 s on 8 vCPUs (Intel Xeon).", "NumPy and SciPy, dipolar sum over the spin density: 4 s on 8 vCPUs (Intel Xeon).", "r²SCAN single point with force-theorem magnetic anisotropy, continued from the converged state, 2 runs (9 atoms, 300 k-points, spin-polarised): 3.8 min (2,400-point k-mesh for the non-self-consistent bands) and 10 min (8,100-point k-mesh for the non-self-consistent bands) on 8 vCPUs (Intel Xeon).", "Together these used 1.9 vCPU-hours."]}}